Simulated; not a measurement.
{"material": "SrHfO₃/Sr₀.₅Pb₀.₅SnO₃ on SrHfO₃(001)", "family": "junctions of perovskite oxides", "design": {"substrate": "SrHfO3", "face": "001", "first": "SrHfO3", "second": "Sr0.5Pb0.5SnO3"}, "junction": "SrHfO₃/Sr₀.₅Pb₀.₅SnO₃ on SrHfO₃(001)", "structure": "perovskite", "substrate": "SrHfO₃", "face": "(001)", "method": {"program": "dft", "version": "0.2.0 for most permittivities and relaxations of superlattices", "settings": "PAW at 520 eV. Each layer is relaxed in r²SCAN as a strained bulk crystal. Its band edges are those of a dielectric-dependent hybrid, which is PBE0 with its share of exact exchange set once to the inverse of the layer's electronic permittivity in r²SCAN. r²SCAN adds the shifts from a finer k-mesh and from spin–orbit coupling. The potentials at the atoms of an r²SCAN superlattice line up the two layers, whose middles are held while the interfaces relax, and the barriers are the mean of its two interfaces'."}, "check_against_measurements": {"summary": "The barrier for holes was compared with five measured junctions (Schafranek et al., 2011; Treske et al., 2015; Baniecki et al., 2017; Kim et al., 2019; Hoffmann et al., 2026), which are too few for a verdict. Two of the five are photoemission values that their authors think 0.3 and 0.4 eV too small, and two more junctions were left out since laboratories disagree. Its mean error was 0.58 eV in a value, more than the measured values' mean size of 0.34 eV, and 0.43 eV in a change between two junctions, which beats predicting no change (0.73 eV) only through one of the five. Two barriers calculated as 1.1 eV were measured as 0.16 and 0.30 eV, and one calculated as −0.54 eV as 0.15 eV. HSE06, which hadn't been chosen beforehand, did better on the same five, with 0.37 eV in a value and 0.16 eV in a change. The barrier for electrons did worse than predicting no change, with a mean error of 1.2 eV on six junctions, whose values were derived from valence offsets and gaps, or from tunnelling fits that their authors call underestimates (Kim et al., 2017 and 2019; Cho et al., 2021). Alloys and the gaps are unchecked.", "properties": {"barrier for holes": {"bar": "missed, with too few cases, an error in a change of 0.43 eV, against a bar of 0.35 and 0.73 for predicting no change, and an error in a value of 0.58 eV, against a bar of 0.17", "least_change_taken_as_resolved": "0.75 eV"}}, "failed": {"barrier for electrons": "an error in a change of 0.83 eV, against a bar of 0.13 and 0.27 for predicting no change"}}, "warnings": "An alloy is one small ordered cell, the interfaces are undoped, and the atoms don't vibrate. Whether a layer could be grown, or would relax its strain, separate or take another structure, is untested. Each bulk layer keeps a centre of inversion, so a ferroelectric is calculated unpolarised. The superlattice's free planes can polarise. In five junctions with a titanate, barring their moves in the plane changed the r²SCAN line-up by up to 0.05 eV. Relaxed in the DFT code's r²SCAN, eleven alloys' lattice constants lay from 0.1% below to 0.8% above the interpolated ones, so an alloy's strains can be out by that much. Two B cations in equal amounts are in rock-salt order, whose gap may be far from a random alloy's. The layers share an AO plane at one interface and a BO₂ plane at the other, and the barriers are the mean of the two. Those planes leave no charge even where the cations' valences differ, so any electron gas is left out.", "definitions": "The barrier for electrons is the second layer's conduction edge less the first's, and that for holes is the first's valence edge less the second's. Of the four methods, the last is the result, and the only one that the check against measurements speaks of. The substrate only sets the lattice in the plane. Strain is positive under tension, against a lattice that in an alloy is interpolated linearly between calculated ones.", "barriers_from_the_first_layer_into_the_second_eV": {"r²SCAN": {"electrons": -2.043, "holes": -0.551}, "HSE06": {"electrons": -2.261, "holes": -0.731}, "dielectric-dependent hybrid": {"electrons": -2.389, "holes": -0.911}, "that hybrid with spin–orbit coupling": {"electrons": -2.341, "holes": -0.866}}, "calculated_alignment": "straddling (type I)", "layers": [{"material": "SrHfO₃", "is_an_ordered_model_of_an_alloy": false, "strains_along_the_cell_vectors_in_the_plane_percent": [0.0, 0.0], "principal_strains_in_the_plane_percent": [0.0, 0.0], "strain_along_the_growth_percent": -0.1, "mean_bonds_A": {"Hf–O": 2.082}, "mean_B_O_B_angles_degrees": {"in the plane": 158.0, "across the plane": 157.3}, "electronic_permittivity_r2scan": 4.08, "share_of_exact_exchange": 0.245, "orbitals_of_the_edges_r2scan": {"valence": {"O 2p": 0.979, "Hf 5p": 0.009, "Hf 4f": 0.009}, "conduction": {"O 2p": 0.023, "Hf 5d": 0.977}}, "gap_eV": {"r²SCAN": 4.762, "HSE06": 5.842, "dielectric-dependent hybrid": 6.542, "that hybrid with spin–orbit coupling": 6.437}, "structure_before_relaxing_A": {"symbols": ["O", "O", "O", "O", "O", "O", "O", "O", "O", "O", "O", "O", "Hf", "Hf", "Hf", "Hf", "Sr", "Sr", "Sr", "Sr"], "cell": [[5.78, 0.0, 0.0], [0.0, 5.78, 0.0], [0.0, 0.0, 8.174]], "positions": [[1.3005, 1.5895, -0.204354], [4.1905, 1.3005, 0.204354], [1.5895, 4.4795, -0.204354], [4.4795, 4.1905, 0.204354], [0.288995, 0.0, 2.0435], [2.601005, 2.89, 2.0435], [1.3005, 1.5895, 4.291354], [4.1905, 1.3005, 3.882646], [1.5895, 4.4795, 4.291354], [4.4795, 4.1905, 3.882646], [-0.288995, 0.0, 6.1305], [3.178995, 2.89, 6.1305], [0.0, 0.0, 0.0], [2.89, 2.89, 0.0], [0.0, 0.0, 4.087], [2.89, 2.89, 4.087], [2.89, 0.0, 2.0435], [0.0, 2.89, 2.0435], [2.89, 0.0, 6.1305], [0.0, 2.89, 6.1305]]}, "structure_after_relaxing_A": {"symbols": ["O", "O", "O", "O", "O", "O", "O", "O", "O", "O", "O", "O", "Hf", "Hf", "Hf", "Hf", "Sr", "Sr", "Sr", "Sr"], "cell": [[5.78, 0.0, 0.0], [0.0, 5.78, 0.0], [0.0, 0.0, 8.165971]], "positions": [[1.258834, 1.631939, 7.868337], [4.148834, 1.258061, 0.297634], [1.631166, 4.521939, 7.868337], [4.521166, 4.148061, 0.297634], [0.401186, 0.085236, 2.041493], [2.488814, 2.975236, 2.041493], [1.258834, 1.631939, 4.380619], [4.148834, 1.258061, 3.785352], [1.631166, 4.521939, 4.380619], [4.521166, 4.148061, 3.785352], [5.378814, -0.085236, 6.124478], [3.291186, 2.804764, 6.124478], [0.0, -0.0, 0.0], [2.89, 2.89, 0.0], [0.0, -0.0, 4.082985], [2.89, 2.89, 4.082985], [2.920669, -0.14694, 2.041493], [-0.030669, 2.74306, 2.041493], [2.859331, 0.14694, 6.124478], [0.030669, 3.03694, 6.124478]]}}, {"material": "Sr₀.₅Pb₀.₅SnO₃", "is_an_ordered_model_of_an_alloy": true, "strains_along_the_cell_vectors_in_the_plane_percent": [0.68, 0.68], "principal_strains_in_the_plane_percent": [0.68, 0.68], "strain_along_the_growth_percent": -0.69, "mean_bonds_A": {"Sn–O": 2.069}, "mean_B_O_B_angles_degrees": {"in the plane": 159.9, "across the plane": 157.6}, "electronic_permittivity_r2scan": 4.74, "share_of_exact_exchange": 0.211, "orbitals_of_the_edges_r2scan": {"valence": {"O 2p": 0.757, "Sn 5p": 0.008, "Pb 6s": 0.227}, "conduction": {"O 2s": 0.147, "O 2p": 0.264, "Sn 5s": 0.531, "Sr 5s": 0.016, "Pb 6s": 0.04}}, "gap_eV": {"r²SCAN": 2.168, "HSE06": 2.849, "dielectric-dependent hybrid": 3.242, "that hybrid with spin–orbit coupling": 3.229}, "structure_before_relaxing_A": {"symbols": ["O", "O", "O", "O", "O", "O", "O", "O", "O", "O", "O", "O", "Sn", "Sn", "Sn", "Sn", "Sr", "Pb", "Sr", "Pb"], "cell": [[5.78, 0.0, 0.0], [0.0, 5.78, 0.0], [0.0, 0.0, 8.086086]], "positions": [[1.3005, 1.5895, -0.202152], [4.1905, 1.3005, 0.202152], [1.5895, 4.4795, -0.202152], [4.4795, 4.1905, 0.202152], [0.289, 0.0, 2.021522], [2.601, 2.89, 2.021522], [1.3005, 1.5895, 4.245195], [4.1905, 1.3005, 3.840891], [1.5895, 4.4795, 4.245195], [4.4795, 4.1905, 3.840891], [-0.289, 0.0, 6.064565], [3.179, 2.89, 6.064565], [0.0, 0.0, 0.0], [2.89, 2.89, 0.0], [0.0, 0.0, 4.043043], [2.89, 2.89, 4.043043], [2.89, 0.0, 2.021522], [0.0, 2.89, 2.021522], [2.89, 0.0, 6.064565], [0.0, 2.89, 6.064565]]}, "structure_after_relaxing_A": {"symbols": ["O", "O", "O", "O", "O", "O", "O", "O", "O", "O", "O", "O", "Sn", "Sn", "Sn", "Sn", "Sr", "Pb", "Sr", "Pb"], "cell": [[5.78, 0.0, 0.0], [0.0, 5.78, 0.0], [0.0, 0.0, 8.063299]], "positions": [[1.325341, 1.563937, 7.741979], [4.171183, 1.285213, 0.279503], [1.608817, 4.494787, 7.783797], [4.454659, 4.216063, 0.321321], [0.401769, 0.055931, 2.015825], [2.501432, 2.944914, 2.015825], [1.325341, 1.563937, 4.35297], [4.171183, 1.285213, 3.752147], [1.608817, 4.494787, 4.311152], [4.454659, 4.216063, 3.710329], [5.378231, -0.055931, 6.047474], [3.278568, 2.835086, 6.047474], [-0.0, 0.0, 0.0], [2.89, 2.89, 0.0], [-0.0, 0.0, 4.03165], [2.89, 2.89, 4.03165], [2.913665, -0.123248, 2.015825], [-0.069449, 2.80477, 2.015825], [2.866335, 0.123248, 6.047474], [0.069449, 2.97523, 6.047474]]}}], "superlattice": {"thicknesses_A": {"Sr₀.₅Pb₀.₅SnO₃": 22.2, "SrHfO₃": 26.5}, "atoms_held": [1, 3, 6, 8, 11, 14, 17, 20, 23, 26, 29, 31, 34, 36, 39, 42, 45, 48, 51, 53, 56, 59, 63, 66, 70, 73, 76, 79, 82, 85, 89, 92, 95, 98, 102, 105, 108, 111, 115, 118], "structure_before_relaxing_A": {"symbols": ["O", "O", "O", "O", "O", "O", "O", "O", "O", "O", "O", "O", "O", "O", "O", "O", "O", "O", "O", "O", "O", "O", "O", "O", "O", "O", "O", "O", "O", "O", "O", "O", "O", "Sn", "Sn", "Sn", "Sn", "Sn", "Sn", "Sn", "Sn", "Sn", "Sn", "Sn", "Sr", "Sr", "Sr", "Pb", "Pb", "Pb", "Sr", "Sr", "Pb", "Pb", "Pb", "O", "O", "O", "O", "O", "O", "O", "O", "O", "O", "O", "O", "O", "O", "O", "O", "O", "O", "O", "O", "O", "O", "O", "O", "O", "O", "O", "O", "O", "O", "O", "O", "O", "O", "O", "O", "O", "O", "O", "Hf", "Hf", "Hf", "Hf", "Hf", "Hf", "Hf", "Hf", "Hf", "Hf", "Hf", "Hf", "Hf", "Sr", "Sr", "Sr", "Sr", "Sr", "Sr", "Sr", "Sr", "Sr", "Sr", "Sr", "Sr", "Sr"], "cell": [[5.78, 0.0, 0.0], [0.0, 5.78, 0.0], [0.0, 0.0, 48.713478]], "positions": [[1.325341, 1.563937, 48.392158], [1.325341, 1.563937, 7.741979], [1.325341, 1.563937, 15.805278], [4.171183, 1.285213, 8.342802], [4.171183, 1.285213, 16.406101], [1.608817, 4.494787, 48.433976], [1.608817, 4.494787, 7.783797], [1.608817, 4.494787, 15.847096], [4.454659, 4.216063, 8.38462], [4.454659, 4.216063, 16.447919], [0.401769, 0.055931, 2.015825], [0.401769, 0.055931, 10.079124], [0.401769, 0.055931, 18.142423], [2.501432, 2.944914, 2.015825], [2.501432, 2.944914, 10.079124], [2.501432, 2.944914, 18.142423], [1.325341, 1.563937, 4.35297], [1.325341, 1.563937, 12.416269], [1.325341, 1.563937, 20.479568], [4.171183, 1.285213, 3.752147], [4.171183, 1.285213, 11.815446], [4.171183, 1.285213, 19.878745], [1.608817, 4.494787, 4.311152], [1.608817, 4.494787, 12.374451], [1.608817, 4.494787, 20.43775], [4.454659, 4.216063, 3.710329], [4.454659, 4.216063, 11.773628], [4.454659, 4.216063, 19.836927], [5.378231, 5.724069, 6.047474], [5.378231, 5.724069, 14.110773], [3.278568, 2.835086, 6.047474], [3.278568, 2.835086, 14.110773], [3.278568, 2.835086, 22.174072], [0.0, 0.0, -0.0], [0.0, 0.0, 8.063299], [0.0, 0.0, 16.126598], [2.89, 2.89, 8.063299], [2.89, 2.89, 16.126598], [0.0, 0.0, 4.03165], [0.0, 0.0, 12.094949], [0.0, 0.0, 20.158248], [2.89, 2.89, 4.03165], [2.89, 2.89, 12.094949], [2.89, 2.89, 20.158248], [2.913665, 5.656752, 2.015825], [2.913665, 5.656752, 10.079124], [2.913665, 5.656752, 18.142423], [5.710551, 2.80477, 2.015825], [5.710551, 2.80477, 10.079124], [5.710551, 2.80477, 18.142423], [2.866335, 0.123248, 6.047474], [2.866335, 0.123248, 14.110773], [0.069449, 2.97523, 6.047474], [0.069449, 2.97523, 14.110773], [0.069449, 2.97523, 22.174072], [1.258834, 1.631939, 23.917931], [1.258834, 1.631939, 32.083902], [1.258834, 1.631939, 40.249873], [4.148834, 1.258061, 24.513199], [4.148834, 1.258061, 32.67917], [4.148834, 1.258061, 40.845141], [4.148834, 1.258061, 0.297634], [1.631166, 4.521939, 23.917931], [1.631166, 4.521939, 32.083902], [1.631166, 4.521939, 40.249873], [4.521166, 4.148061, 24.513199], [4.521166, 4.148061, 32.67917], [4.521166, 4.148061, 40.845141], [4.521166, 4.148061, 0.297634], [0.401186, 0.085236, 26.257058], [0.401186, 0.085236, 34.423029], [0.401186, 0.085236, 42.589], [2.488814, 2.975236, 26.257058], [2.488814, 2.975236, 34.423029], [2.488814, 2.975236, 42.589], [1.258834, 1.631939, 28.596184], [1.258834, 1.631939, 36.762155], [1.258834, 1.631939, 44.928126], [4.148834, 1.258061, 28.000917], [4.148834, 1.258061, 36.166888], [4.148834, 1.258061, 44.332859], [1.631166, 4.521939, 28.596184], [1.631166, 4.521939, 36.762155], [1.631166, 4.521939, 44.928126], [4.521166, 4.148061, 28.000917], [4.521166, 4.148061, 36.166888], [4.521166, 4.148061, 44.332859], [5.378814, 5.694764, 22.174072], [5.378814, 5.694764, 30.340043], [5.378814, 5.694764, 38.506014], [5.378814, 5.694764, 46.671985], [3.291186, 2.804764, 30.340043], [3.291186, 2.804764, 38.506014], [3.291186, 2.804764, 46.671985], [0.0, 0.0, 24.215565], [0.0, 0.0, 32.381536], [0.0, 0.0, 40.547507], [2.89, 2.89, 24.215565], [2.89, 2.89, 32.381536], [2.89, 2.89, 40.547507], [2.89, 2.89, 0.0], [0.0, 0.0, 28.29855], [0.0, 0.0, 36.464521], [0.0, 0.0, 44.630492], [2.89, 2.89, 28.29855], [2.89, 2.89, 36.464521], [2.89, 2.89, 44.630492], [2.920669, 5.63306, 26.257058], [2.920669, 5.63306, 34.423029], [2.920669, 5.63306, 42.589], [5.749331, 2.74306, 26.257058], [5.749331, 2.74306, 34.423029], [5.749331, 2.74306, 42.589], [2.859331, 0.14694, 22.174072], [2.859331, 0.14694, 30.340043], [2.859331, 0.14694, 38.506014], [2.859331, 0.14694, 46.671985], [0.030669, 3.03694, 30.340043], [0.030669, 3.03694, 38.506014], [0.030669, 3.03694, 46.671985]]}, "structure_after_relaxing_A": {"symbols": ["O", "O", "O", "O", "O", "O", "O", "O", "O", "O", "O", "O", "O", "O", "O", "O", "O", "O", "O", "O", "O", "O", "O", "O", "O", "O", "O", "O", "O", "O", "O", "O", "O", "Sn", "Sn", "Sn", "Sn", "Sn", "Sn", "Sn", "Sn", "Sn", "Sn", "Sn", "Sr", "Sr", "Sr", "Pb", "Pb", "Pb", "Sr", "Sr", "Pb", "Pb", "Pb", "O", "O", "O", "O", "O", "O", "O", "O", "O", "O", "O", "O", "O", "O", "O", "O", "O", "O", "O", "O", "O", "O", "O", "O", "O", "O", "O", "O", "O", "O", "O", "O", "O", "O", "O", "O", "O", "O", "O", "Hf", "Hf", "Hf", "Hf", "Hf", "Hf", "Hf", "Hf", "Hf", "Hf", "Hf", "Hf", "Hf", "Sr", "Sr", "Sr", "Sr", "Sr", "Sr", "Sr", "Sr", "Sr", "Sr", "Sr", "Sr", "Sr"], "cell": [[5.78, 0.0, 0.0], [0.0, 5.78, 0.0], [0.0, 0.0, 48.713478]], "positions": [[1.310891, 1.558075, 48.377985], [1.325341, 1.563937, 7.741979], [1.323732, 1.564456, 15.805062], [4.171183, 1.285213, 8.342802], [4.173095, 1.286191, 16.405924], [1.579236, 4.474521, 48.399276], [1.608817, 4.494787, 7.783797], [1.610426, 4.49583, 15.847121], [4.454659, 4.216063, 8.38462], [4.453994, 4.215979, 16.446265], [0.399716, -0.072282, 2.011224], [0.401769, 0.055931, 10.079124], [0.404961, 0.075578, 18.141048], [2.555306, 2.954275, 2.026611], [2.501432, 2.944914, 10.079124], [2.497193, 2.94249, 18.141025], [1.332977, 1.558503, 4.349878], [1.325341, 1.563937, 12.416269], [1.319998, 1.566887, 20.483912], [4.168772, 1.278931, 3.754987], [4.171183, 1.285213, 11.815446], [4.174181, 1.288504, 19.865093], [1.603937, 4.492727, 4.325959], [1.608817, 4.494787, 12.374451], [1.615552, 4.502059, 20.436662], [4.462044, 4.214798, 3.710305], [4.454659, 4.216063, 11.773628], [4.449696, 4.219216, 19.832432], [5.37731, 5.704418, 6.04732], [5.378231, 5.724069, 14.110773], [3.282934, 2.838276, 6.04867], [3.278568, 2.835086, 14.110773], [3.235229, 2.826851, 22.171122], [-0.003062, 0.013278, -0.020632], [0.0, 0.0, 8.063299], [0.000287, -0.003889, 16.125591], [2.89, 2.89, 8.063299], [2.889406, 2.889752, 16.126297], [0.004248, 0.019914, 4.029911], [0.0, 0.0, 12.094949], [-0.004198, -0.016966, 20.155176], [2.887085, 2.890352, 4.037136], [2.89, 2.89, 12.094949], [2.894812, 2.891561, 20.155228], [2.918986, 5.672424, 2.016234], [2.913665, 5.656752, 10.079124], [2.914333, 5.652478, 18.139179], [5.703327, 2.944673, 2.016881], [5.710551, 2.80477, 10.079124], [5.709103, 2.777781, 18.136992], [2.866184, 0.127134, 6.049556], [2.866335, 0.123248, 14.110773], [0.069609, 3.002024, 6.048818], [0.069449, 2.97523, 14.110773], [0.080779, 2.86603, 22.164571], [1.258644, 1.648945, 23.960065], [1.258834, 1.631939, 32.083902], [1.257137, 1.631998, 40.249292], [4.157993, 1.275273, 24.511406], [4.148834, 1.258061, 32.67917], [4.14628, 1.255962, 40.843103], [4.167748, 1.264923, 0.233877], [1.671512, 4.568146, 23.981567], [1.631166, 4.521939, 32.083902], [1.631238, 4.52288, 40.251336], [4.505229, 4.180248, 24.554765], [4.521166, 4.148061, 32.67917], [4.521741, 4.146338, 40.844321], [4.481635, 4.189873, 0.247872], [0.394953, 0.102615, 26.25766], [0.401186, 0.085236, 34.423029], [0.394904, 0.087857, 42.590774], [2.494522, 2.96356, 26.260472], [2.488814, 2.975236, 34.423029], [2.489168, 2.972602, 42.584824], [1.26095, 1.63274, 28.598997], [1.258834, 1.631939, 36.762155], [1.249278, 1.637657, 44.919848], [4.150504, 1.259363, 28.010424], [4.148834, 1.258061, 36.166888], [4.140862, 1.252795, 44.33995], [1.633668, 4.524269, 28.591339], [1.631166, 4.521939, 36.762155], [1.631911, 4.524787, 44.908783], [4.525007, 4.147561, 28.002933], [4.521166, 4.148061, 36.166888], [4.520009, 4.145344, 44.33669], [5.40666, 5.812157, 22.169442], [5.380151, 5.693706, 30.340861], [5.378814, 5.694764, 38.506014], [5.385446, 5.693737, 46.670883], [3.291615, 2.807403, 30.341735], [3.291186, 2.804764, 38.506014], [3.274097, 2.825393, 46.664922], [0.003669, -0.02262, 24.222417], [0.0, 0.0, 32.381536], [-0.00147, -8.2e-05, 40.547353], [2.903516, 2.899135, 24.230191], [2.89, 2.89, 32.381536], [2.889698, 2.889205, 40.545648], [2.872687, 2.87683, -0.023072], [-2.3e-05, 0.000458, 28.300391], [0.0, 0.0, 36.464521], [-0.000898, -0.001948, 44.630846], [2.893147, 2.891591, 28.301468], [2.89, 2.89, 36.464521], [2.883553, 2.885863, 44.623752], [2.918387, 5.642465, 26.257024], [2.920669, 5.63306, 34.423029], [2.917641, 5.630536, 42.589164], [5.755091, 2.733299, 26.259866], [5.749331, 2.74306, 34.423029], [5.748354, 2.74239, 42.590953], [2.870152, 0.120669, 22.167401], [2.859643, 0.147835, 30.339512], [2.859331, 0.14694, 38.506014], [2.857303, 0.121333, 46.669883], [0.031226, 3.036881, 30.33992], [0.030669, 3.03694, 38.506014], [0.017756, 3.028887, 46.67746]]}}, "run_times": ["r²SCAN relaxation of a strained layer in the DFT code, 4 runs (20 atoms): 47 to 96 s each on 16 vCPUs (AMD EPYC, Intel Xeon).", "r²SCAN bands and permittivity of a strained layer in the DFT code, 2 runs (20 atoms): 74 to 124 s each on 16 vCPUs (AMD EPYC, Intel Xeon).", "r²SCAN, HSE06, dielectric-dependent hybrid and spin–orbit levels of a strained layer in the DFT code, 2 runs (20 atoms): 177 to 361 s each on 16 vCPUs (AMD EPYC, Intel Xeon).", "r²SCAN relaxation of the superlattice (120 atoms): 396 s on 16 vCPUs (AMD EPYC)."]}